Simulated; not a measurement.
{"formula": "Zn2FeRh3O8", "space_group": "R-3m", "property": "dielectric response", "method": {"name": "r²SCAN+U (U = 2.5 eV on Fe) finite displacements for the vibrations and the Born charges, by forces and Berry phases, and HSE06 perturbation theory for the electronic permittivity, at 0 K, in its magnetic order and averaged over that order's domains", "program": "dft", "known_error": "In our tests of this method on magnetic insulators in which HSE06 gave a value, most of them with a U, the electronic permittivity was typically 5% from the measured one (12 crystals, whose mean errors reached 10%), and the static one typically 7% (15, many measured at room temperature, whose mean errors reached 21%)."}, "notes": ["Perturbation theory here doesn't take r²SCAN with spin, so the electronic permittivity is HSE06's, on the same structure.", "The indices and the reflectance, at normal incidence, hold well below the gap and above the vibrations, and the polarisability is by Clausius and Mossotti's relation. A single permittivity is a mean over directions, and the single index and the reflectance follow from the mean electronic permittivity. The principal indices are listed lowest first, and the birefringence is their spread.", "Tensors have x along a and y in the plane of a and b, and a Born tensor is that of the atom at its site's listed position, with a row for each direction of the field. An element's sites are numbered in the structure's order.", "The listed frequencies are harmonic, at Γ and transverse, with each degenerate set given once. Stability away from Γ wasn't calculated.", "The remaining notes are on the crystal's structure and ground state.", "In our tests on oxides, the gap in r²SCAN with a U missed measured ones by 0.5 eV on average, and was about as often too wide as too narrow.", "r²SCAN+U can choose the wrong magnetic order, or give one to a crystal that really has none."], "caution": "Some of these results are doubtful; see the notes after them.", "structure": {"cell": {"a": 6.07, "c": 14.383}, "sites": [["Zn", "6c", 0, 0, 0.3792], ["Fe", "3a", 0, 0, 0], ["Rh", "9d", 0.5, 0, 0.5], ["O", "6c", 0, 0, 0.24], ["O", "18h", 0.1539, 0.8461, 0.0856]], "relaxed_in": "r²SCAN+U (U = 2.5 eV on Fe)", "starting_structure": "a guess, made by putting other elements into another crystal's structure, and relaxing or resizing it with learned potentials"}, "values": {"static_permittivity": 11.9, "electronic_permittivity": 5.47, "ionic_permittivity": 6.39, "refractive_index": 2.34, "principal_refractive_indices": [2.292, 2.362, 2.362], "birefringence": 0.07, "reflectance_below_the_gap": 0.161, "electronic_polarisability_Å3_per_formula_unit": 21.9, "static_permittivity_tensor": [[11.0, 0, 0], [0, 11.0, 0], [0, 0, 13.5]], "electronic_permittivity_tensor": [[5.58, 0, 0], [0, 5.58, 0], [0, 0, 5.25]], "born_charges_e": [{"site": "Zn", "mean": 2.37, "tensor": [[2.31, 0, 0], [0, 2.31, 0], [0, 0, 2.49]]}, {"site": "Fe", "mean": 4.16, "tensor": [[3.1, 0, 0], [0, 3.1, 0], [0, 0, 6.28]]}, {"site": "Rh", "mean": 2.35, "tensor": [[1.91, 0, 0], [0, 3.5, -0.01], [0, 0.02, 1.63]]}, {"site": "O1", "mean": -1.98, "tensor": [[-2.02, 0, 0], [0, -2.02, 0], [0, 0, -1.91]]}, {"site": "O2", "mean": -2.0, "tensor": [[-1.86, -0.2, 0.12], [-0.2, -2.08, -0.07], [0.35, -0.2, -2.06]]}], "infrared_active_frequencies_cm-1": [148, 152, 172, 240, 241, 301, 351, 451, 467, 468, 529, 573, 581, 616], "permittivity_that_each_adds": [0.06, 1.73, 0.0, 0.05, 1.61, 0.08, 0.17, 0.08, 0.01, 0.82, 1.41, 0.11, 0.25, 0.0], "other_optical_frequencies_cm-1": [167, 174, 179, 377, 483, 485, 490, 491, 508, 551, 568, 630], "highest_polar_longitudinal_frequency_cm-1": 657}, "ground_state": {"method": "r²SCAN+U", "program": "dft", "energy_above_hull_meV_per_atom": 0, "magnetic_order": "antiferromagnetic"}, "notes_on_the_results": {"notes": ["Of the 6.39 that the ions add to the mean permittivity, 1.73 comes from the vibration at 152 cm⁻¹ (kinetic energy 36% Zn, 30% Rh and 25% Fe), 1.61 from that at 241 cm⁻¹ (40% Fe, 28% Zn and 25% Rh) and 1.41 from that at 529 cm⁻¹ (78% O and 22% Rh). The polar vibrations' mean frequency, weighted by what each adds and taken over inverse squares, is 233 cm⁻¹.", "The lowest optical vibration's kinetic energy is 50% Zn and 39% Fe, and the highest one's 100% O.", "Where the gap without exact exchange is narrow or closed, as it is here, HSE06's electronic permittivity can be far off.", "The structure's symmetry forbids piezoelectricity.", "For comparison, the crystal was relaxed again and calculated wholly in PBEsol, with a U of 3.5 eV on Fe. Its volume there is 1.2% smaller. Its gap on the k-mesh is then 0.74 eV. That gives a mean electronic permittivity of 8.44 and a static one of 20.7, with the lowest vibration at 102 cm⁻¹. That relaxation, and any run in PBEsol with phonons or Berry phases, count in this record's times, but not in its values."]}, "run_times": {"this_property": ["r²SCAN+U finite-difference Γ-point phonons with their ground state (28 atoms, 72 k-points, spin-polarised): 24 min on 16 vCPUs (Intel Xeon).", "r²SCAN+U single point with Berry-phase polarisation, 26 runs (28 atoms, 210 k-points, spin-polarised): 26 s to 3.9 min each on 16 vCPUs, summing to 42 min.", "HSE06 single point (28 atoms, 30 k-points, spin-polarised): 44 s on 16 vCPUs (AMD EPYC).", "HSE06 DFPT permittivity and Born charges with their ground state (28 atoms, 30 k-points, further k-points of its own for the field's response, spin-polarised): 13 min on 32 vCPUs (Intel Xeon).", "PBEsol+U single point (28 atoms, 36 k-points, spin-polarised): 24 s on 4 vCPUs (AMD EPYC).", "PBEsol+U single point, 2 runs (28 atoms, spin-polarised): 22 s (126 k-points) and 30 s (192 k-points) on 16 vCPUs (AMD EPYC).", "PBEsol+U relaxation (28 atoms, 75 k-points, spin-polarised, 6 steps): 24 s on 16 vCPUs (AMD EPYC).", "PBEsol+U single point with band energies, 3 runs (28 atoms, 126 k-points, spin-polarised): from 29 s (bands at 27 k-points) to 47 s (bands at 150 k-points) on 16 vCPUs (AMD EPYC), summing to 1.8 min.", "PBEsol+U DFPT Γ-point phonons, permittivity and Born charges with their ground state (28 atoms, 72 k-points, further k-points of its own for the field's response, spin-polarised): 3.9 min on 16 vCPUs (AMD EPYC).", "Together these used 27 vCPU-hours."]}}